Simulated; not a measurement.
{"formula": "Ba3Zn2In2Sn4", "space_group": "P-3m1", "property": "plasma frequency and Fermi velocity", "method": {"name": "r²SCAN", "program": "The DFT code and BoltzTraP2 26.3.1", "known_error": "In our tests on 28 metals, its plasma frequencies missed the measured ones by 13% in the median and were mostly too high, most of all in the magnets Fe and FeSn, at 1.7 and 2.6 times the measured."}, "caution": "Some of these results are doubtful; see the notes after them.", "structure": {"cell": {"a": 4.772, "c": 18.139}, "sites": [["Ba", "1a", 0, 0, 0], ["Ba", "2c", 0, 0, 0.2708], ["Zn", "2d", "1/3", "2/3", 0.1368], ["In", "2d", "1/3", "2/3", 0.561], ["Sn", "2d", "1/3", "2/3", 0.3916], ["Sn", "2d", "1/3", "2/3", 0.8649]], "relaxed_in": "r²SCAN", "starting_structure": "a calculated one from the Alexandria database"}, "values": {"plasma_frequency_eV": null, "rms_fermi_velocity_1e5_m_per_s": null, "resistivity_times_mean_free_path_1e-16_ohm_m2": null}, "ground_state": {"method": "r²SCAN", "program": "dft", "energy_above_hull_meV_per_atom": 53, "magnetic_order": "none"}, "notes_on_the_results": {"notes": ["The sums over the Fermi surface are at 300 K, without spin–orbit coupling. The plasma frequency is Drude's, unscreened. All electrons are taken to have one mean free path λ, which isn't calculated. Correlations that make electrons heavier are left out. The figures below failed a check, so they are only a guide, and aren't given as values.", "The plasma frequency is 1.24 eV in the ab plane and 0.65 along c, with a root mean square of 1.08. The root-mean-square velocity is 3.98 × 10⁵ m/s. On their own k-mesh, these sums have 0.092 states per eV and atom at the Fermi level.", "The resistivity times λ is 157 × 10⁻¹⁶ Ω m² in the ab plane and 403 along c, with a harmonic mean of 197.", "These figures aren't quite converged: between the two densest k-meshes that were used, the lowest, the middle and the highest plasma frequency differ by 0.01, 0.06 and 0.06 eV, and their root mean square by 4%.", "These figures fail our check of the slopes at some points, where the interpolated ones are about 7% too shallow."]}, "run_times": {"this_property": ["r²SCAN single point with band energies, 18 runs (11 atoms, 192 k-points): from 8 s (bands at 27 k-points) to 1.8 min (bands at 2,010 k-points) on 16 vCPUs (AMD EPYC), summing to 15 min.", "BoltzTraP2, band interpolation and Boltzmann transport, 5 runs (11 atoms, 9 bands): from 3 s (27 irreducible k-points) to 16 s (1,320 irreducible k-points) on 4 vCPUs (AMD EPYC), summing to 33 s.", "BoltzTraP2, band interpolation and Boltzmann transport, 2 runs (11 atoms, 9 bands): 1.9 min (3,751 irreducible k-points) and 6.3 min (10,049 irreducible k-points) on 32 vCPUs (AMD EPYC).", "Together these used 8.5 vCPU-hours."]}}